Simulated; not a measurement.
{"formula": "TmMn6Ge6", "space_group": "P6/mmm", "property": "relaxed structure and formation energy", "method": {"name": "r²SCAN", "program": "our DFT code", "known_error": "On magnetic metals in our tests, it missed measured formation enthalpies by 0.08 eV per atom and volumes by 2% on average. Its competing phases and elements may have used one too. Put on one zero, their energies agreed within 0.13 meV per atom in nine of ten, but about one magnetic run in fifty ended in another state."}, "notes": ["A learned potential took the relaxation's first steps, and DFT finished it. No distortion of lower symmetry was looked for, except any that an order of spins or orbitals brings, so the crystal may be unstable against one.", "The hull is built from a list of measured and predicted phases of these elements, in the same method. Most of those were relaxed by a learned potential and then loosely by DFT, which in a few left the potential's cell as it was.", "The states at the Fermi level are averaged over about 0.1 eV.", "A label such as Ge1 counts that element's sites, in the structure's order.", "Our list of phases has no other structure of this formula, so none was compared.", "Tm is calculated as trivalent, with its 4f electrons held in the core, so their moment and levels are left out. Its PAW file is pslibrary's, regenerated with an added f projector that was set by agreement with VASP.", "Holding 4f in the core leaves false steps in formation energy from one lanthanide to the next. The energy above the hull mostly cancels these steps. A frozen 4f shell overstates the lanthanides' contraction. In our r²SCAN tests against measured cells, insulators' volumes were typically 2% too large with Pr or Nd and 1 to 2% too small with Dy to Tm, against 0.5% too large with Y, La or Lu.", "r²SCAN can give a metal moments that are too large, or that the real one lacks, and can choose the wrong order."], "structure": {"cell": {"a": 5.162, "c": 8.12}, "sites": [["Tm", "1a", 0, 0, 0], ["Mn", "6i", 0.5, 0, 0.2509], ["Ge", "2c", "1/3", "2/3", 0], ["Ge", "2d", "1/3", "2/3", 0.5], ["Ge", "2e", 0, 0, 0.3433]], "relaxed_in": "r²SCAN", "before_relaxation": {"source": "a measured one from the Crystallography Open Database", "space_group": "P6/mmm", "cell": {"a": 5.207, "c": 8.143}, "sites": [["Tm", "1a", 0, 0, 0], ["Mn", "6i", 0.5, 0, 0.249], ["Ge", "2c", "1/3", "2/3", 0], ["Ge", "2d", "1/3", "2/3", 0.5], ["Ge", "2e", 0, 0, 0.346]]}}, "values": {"formation_energy_eV_per_atom": -0.296, "energy_above_hull_meV_per_atom": 11, "band_gap_eV": 0.0, "states_at_fermi_level_per_eV_per_atom": 0.24, "unenhanced_sommerfeld_coefficient_mJ_per_K2_per_mol_of_atoms": 0.57, "density_g_per_cm3": 8.28, "volume_Å3_per_atom": 14.41, "magnetic_order_without_4f_moments": "antiferromagnetic", "kind_of_order_is_decided_in_this_method": true, "net_moment_without_4f_moments_μB_per_formula_unit": 0.0, "dimensions_of_bonding": 3, "is_polar": false, "nearest_neighbours_Å": {"Mn–Ge": 2.51, "Ge–Ge": 2.54, "Tm–Ge": 2.79}, "neighbours": {"Tm": "8 Ge (2 at 2.79 and 6 at 2.98 Å) and 12 Mn at 3.29 Å", "Mn": "6 Ge (2 at 2.51, 2 at 2.52 and 2 at 2.69 Å), 4 Mn at 2.58 Å and 2 Tm at 3.29 Å", "Ge1": "6 Mn at 2.52 Å, 3 Tm at 2.98 Å and 3 Ge at 2.98 Å", "Ge2": "6 Mn at 2.51 Å and 3 Ge at 2.98 Å", "Ge3": "1 Ge at 2.54 Å, 6 Mn at 2.69 Å and 1 Tm at 2.79 Å"}, "lowest_mixture_of_other_formulas": [{"formula": "Mn5Ge3", "space_group": "P6_3/mcm", "share_of_atoms": 0.492, "formation_energy_eV_per_atom": -0.193, "structure_is_from": "the Materials Project"}, {"formula": "TmMn2Ge2", "space_group": "I4/mmm", "share_of_atoms": 0.385, "formation_energy_eV_per_atom": -0.551, "structure_is_from": "the Materials Project"}, {"formula": "Ge", "share_of_atoms": 0.123}], "energy_above_that_mixture_meV_per_atom": 11}, "measured": ["Measured at an unlisted temperature: a = 5.207 Å and c = 8.143 Å (Schobinger-Papamantellos et al., Journal of Alloys and Compounds, 1995; COD 1006092). The relaxed volume is 2.0% smaller. In the measured cell, the relaxed fractional coordinates put every atom within 0.03 Å of its measured place.", "The measured magnetic order of its Tm atoms is antiferromagnetic, a tilted spiral with k = (0, 0, 1/4), by neutron diffraction, on a powder (Schobinger-Papamantellos et al., Journal of Alloys and Compounds, 1995). The calculation holds the 4f electrons of Tm in the core, and so leaves out their moments. Where those moments order, they can change the other spins' order too, so the calculated order may be one that the real crystal has only when it is warmer.", "The measured Néel temperature of its Mn atoms is 482 K (quoted by Schobinger-Papamantellos et al., Journal of Alloys and Compounds, 1995).", "A real order can be non-collinear, or repeat over a longer distance than any of the few arrangements that are calculated.", "Measured: volume 14.71 Å³/atom (diffraction).", "Measured: volume 14.72 Å³/atom (diffraction)."], "notes_on_the_results": {"notes": ["The formation energy is relative to hcp Tm (taken without spin, though weak 5d moments would lower it by about 25 meV per atom), antiferromagnetic δ-Mn (lower in r²SCAN than its usual form) and diamond Ge.", "The relaxed crystal is itself among the listed phases, one from the Materials Project, and the Materials Project or the COD lists a sample in its space group."]}, "run_times": {"relaxation_and_ground_state": ["Our DFT code, r²SCAN single point, 7 runs (13 atoms): from 11 s (320 k-points, light settings) to 32 s (320 k-points, spin-polarised, light settings) on 4 vCPUs (AMD EPYC), summing to 2.6 min.", "Our DFT code, r²SCAN single point, 19 runs (spin-polarised): from 10 s (13 atoms, 320 k-points, light settings) to 64 s (26 atoms, 256 k-points, light settings) on 16 vCPUs (AMD EPYC), summing to 7.7 min.", "Our DFT code, r²SCAN relaxation, 5 runs (spin-polarised): from 17 s (13 atoms, 320 k-points, 5 steps) to 54 s (13 atoms, 320 k-points, 10 steps) on 16 vCPUs (AMD EPYC), summing to 2.6 min.", "Our DFT code, r²SCAN single point with band energies (26 atoms, 300 k-points, bands at 78 k-points, spin-polarised): 72 s on 16 vCPUs (AMD EPYC).", "Together these used 3.2 vCPU-hours."]}}